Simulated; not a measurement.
{"formula": "NbSe2", "space_group": "P6_3/mmc", "property": "Bader charges", "method": {"name": "r²SCAN+rVV10, with Bader's analysis of the density", "program": "our DFT code", "known_error": "In our tests on over 100 crystals, our DFT code's and VASP's mean charges of an element differed by 0.01 e in the median, and by about 0.3 e at most, in perchlorates, where our DFT code's match a calculation with all the electrons."}, "notes": ["A Bader charge is not an oxidation state: in a salt it's usually smaller, and in an alloy it also counts how the atoms share the space.", "Our own script averages the atoms' charges, and gives any maximum of the density on a bond between two like atoms of a non-metal or metalloid to those atoms.", "Electrons between the atoms, as in an electride, count as an atom's unless the density has a maximum there.", "The remaining notes are on the crystal's structure and ground state.", "r²SCAN+rVV10 can give a metal moments that are too large, or that the real one lacks, and can choose the wrong order."], "caution": "The crystal's structure or ground state is in some doubt; see the notes after the results.", "structure": {"cell": {"a": 3.475, "c": 12.811}, "sites": [["Nb", "2b", 0, 0, 0.25], ["Se", "4f", "1/3", "2/3", 0.12]], "relaxed_in": "r²SCAN+rVV10", "starting_structure": "a measured one from the Crystallography Open Database"}, "values": {"mean_charges_e": {"Nb": 1.53, "Se": -0.76}, "mean_basin_volumes_Å3": {"Nb": 13.9, "Se": 26.5}}, "ground_state": {"method": "r²SCAN+rVV10", "program": "our DFT code", "energy_above_hull_meV_per_atom": 0, "magnetic_order": "ferromagnetic", "kind_of_order_is_decided_in_this_method": false}, "notes_on_the_results": {"notes": ["The remaining notes are on the crystal's structure and ground state.", "The magnetic order is undecided, since the lowest states are too close to rank with confidence.", "The gap depends on the order: in r²SCAN+rVV10 and on the same k-points, another state, with opposed spins and no net moment, has a gap of 0.22 eV."]}, "run_times": {"this_property": ["Our DFT code, r²SCAN+rVV10 single point with Bader charges (6 atoms, 768 k-points, spin-polarised): 33 s on 4 vCPUs (AMD EPYC)."]}}